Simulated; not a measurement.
{"formula": "Sr3Ni2P3", "space_group": "Cmcm", "property": "plasma frequency and Fermi velocity", "method": {"name": "r²SCAN", "program": "The DFT code and BoltzTraP2 26.3.1", "known_error": "In our tests on 28 metals, its plasma frequencies missed the measured ones by 13% in the median and were mostly too high, most of all in the magnets Fe and FeSn, at 1.7 and 2.6 times the measured."}, "notes": ["BoltzTraP2 interpolated the bands from 342 irreducible k-points. The sums over the Fermi surface are at 300 K, without spin–orbit coupling. The plasma frequency is Drude's, unscreened. All electrons are taken to have one mean free path λ, which isn't calculated. Correlations that make electrons heavier are left out."], "values": {"plasma_frequency_eV": 1.98, "rms_fermi_velocity_1e5_m_per_s": 3.25, "resistivity_times_mean_free_path_1e-16_ohm_m2": 45.7, "lowest_plasma_frequency_eV": 0.8, "highest_plasma_frequency_eV": 3.16, "resistivity_times_mean_free_path_along_best_axis_1e-16_ohm_m2": 19.7, "resistivity_times_mean_free_path_along_worst_axis_1e-16_ohm_m2": 133}, "structure": {"cell": {"a": 4.025, "b": 10.996, "c": 15.175}, "sites": [["Sr", "4c", 0, 0.0376, 0.25], ["Sr", "8f", 0, 0.3431, 0.0932], ["Ni", "8f", 0, 0.3735, 0.6192], ["P", "4c", 0, 0.7406, 0.25], ["P", "8f", 0, 0.0709, 0.0573]], "relaxed_in": "r²SCAN", "starting_structure": "a calculated one from the Alexandria database"}, "ground_state": {"method": "r²SCAN", "program": "dft", "energy_above_hull_meV_per_atom": 129, "magnetic_order": "none"}, "notes_on_the_results": {"notes": ["The plasma frequency is 3.16 eV along a, 1.04 along c and 0.80 along b, with a root mean square of 1.98. On their own k-mesh, these sums have 0.30 states per eV and atom at the Fermi level.", "The resistivity times λ is 19.7 × 10⁻¹⁶ Ω m² along a, 132 along b and 133 along c, with a harmonic mean of 45.7."]}, "run_times": {"this_property": ["r²SCAN single point with band energies, 5 runs (16 atoms, 180 k-points): from 10 s (bands at 60 k-points) to 47 s (bands at 320 k-points) on 16 vCPUs (AMD EPYC), summing to 2.2 min.", "BoltzTraP2, band interpolation and Boltzmann transport, 3 runs (16 atoms, 6 bands): from 2 s (60 irreducible k-points) to 3 s (342 irreducible k-points) on 4 vCPUs (AMD EPYC), summing to 8 s.", "Together these used 35 vCPU-minutes."]}}